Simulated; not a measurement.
{"formula": "BaDyCo4O7", "space_group": "Cmc2_1", "property": "band gap", "method": {"name": "HSE06, without phonons or spin–orbit coupling", "program": "our DFT code", "known_error": "In our tests on 44 magnetic insulators of 3d metals, HSE06 missed the measured gap, mostly an edge of absorption, by 0.7 eV on average, and was usually too wide."}, "notes": ["Whether the gap is direct is judged in the zone of the magnetic cell, which is twice as large as the crystal's primitive cell and folds its bands.", "Real 4f levels can lie within the gap, and absorb light below it.", "The remaining notes are on the crystal's structure and ground state.", "Dy is calculated as trivalent, with its 4f electrons held in the core, so their moment and levels are left out. Its PAW file is pslibrary's, regenerated with an added f projector that was set by agreement with VASP.", "r²SCAN+U can choose the wrong magnetic order, or give one to a crystal that really has none.", "With a U, an order of the d orbitals can distort a crystal far more than it really does."], "values": {"band_gap_eV": 2.15, "gap_type": "indirect, but nearly direct", "least_direct_gap_eV": 2.17, "sizes_of_the_largest_moments_within_atomic_spheres_μB": {"Co": 2.86, "O": 0.14}}, "structure": {"cell": {"a": 6.335, "b": 10.941, "c": 10.29}, "sites": [["Ba", "4a", 0, 0.1832, 0], ["Dy", "4a", 0, 0.1533, 0.3688], ["Co", "4a", 0, 0.3411, 0.6764], ["Co", "4a", 0, 0.4984, 0.4388], ["Co", "8b", 0.2458, 0.098, 0.6917], ["O", "4a", 0, 0.0327, 0.7812], ["O", "4a", 0, 0.3352, 0.4851], ["O", "4a", 0, 0.4923, 0.2556], ["O", "8b", 0.2299, 0.4118, 0.0014], ["O", "8b", 0.235, 0.2286, 0.2298]], "relaxed_in": "r²SCAN+U (U = 2.3 eV on Co)", "starting_structure": "a calculated one from the Materials Project"}, "ground_state": {"method": "r²SCAN+U", "program": "our DFT code", "energy_above_hull_meV_per_atom": 11, "band_gap_eV": 1.06, "magnetic_order_without_4f_moments": "antiferromagnetic"}, "notes_on_the_results": {"notes": ["The remaining notes are on the crystal's structure and ground state.", "The crystal's relaxation began in space group P6_3mc with 26 atoms in the primitive cell, and didn't keep that symmetry."]}, "run_times": {"this_property": ["Our DFT code, HSE06 single point with band energies (52 atoms, 8 k-points, bands at 6 k-points, spin-polarised): 23 min on 32 vCPUs (AMD EPYC)."]}}